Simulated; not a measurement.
{"formula": "ZrF4", "space_group": "P2_1/c", "property": "point defect", "of": {"defect": "S on F's site", "site": ["F", "4e", 0.1414, 0.6578, 0.5213]}, "method": {"name": "r²SCAN supercell at one k-point, searched from several starting structures in PBEsol, relaxed in VASP, given its energies by single points in our DFT code, corrected for its size, and set against HSE06's band edges", "program": "VASP 6.6.1 for the supercells' structures, with our DFT code for their energies, our DFT code for the band edges and the permittivity, and pydefect 0.10.1 for the correction", "known_error": "Twenty-four acceptors' levels were 0.26 eV from measured ones on average, and mostly too deep; formation energies were 0.5 eV off for Schottky and Frenkel pairs, nearly all in halides, and a like calculation of neutral oxygen vacancies was 0.8 eV off. All those tests but the oxygen vacancies' had VASP's energies for the supercells, and not our DFT code's. The cells weren't relaxed again in our DFT code, which would usually change the energies only slightly. A capture's relaxation and emission peak are more sensitive to that."}, "notes": ["The remaining notes are on the crystal's structure and ground state.", "The measured crystal that matches it was made under high pressure, and may be only metastable at normal pressure.", "The gap of a halide in r²SCAN is typically 25 to 35% too narrow, by our tests."], "values": {"host_band_gap_eV": 7.84, "stable_charges": [3, 2, 1, 0, -1], "further_charges_may_be_stable": true, "transition_levels": [{"charges": "+3/+2", "above_valence_band_eV": 3.15, "below_conduction_band_eV": 4.69}, {"charges": "+2/+1", "above_valence_band_eV": 3.2, "below_conduction_band_eV": 4.64}, {"charges": "+1/0", "above_valence_band_eV": 3.65, "below_conduction_band_eV": 4.2}, {"charges": "0/-1", "above_valence_band_eV": 5.08, "below_conduction_band_eV": 2.76}], "formation_energy_with_fermi_level_at_valence_band_top_eV": {"+3": null, "+2": -4.25, "+1": null, "0": 2.6, "-1": 7.68}, "formation_energy_with_fermi_level_in_mid_gap_eV": 2.6, "growth_for_these_energies": {"favours_the_defect": "most", "chemical_potentials_from_elements_at_0_K_eV": {"S": 0.0, "F": -3.64}, "in_equilibrium_with": ["elemental S", "solid ZrS₃ from the Materials Project"]}, "unpaired_electrons": {"+3": null, "+2": 1, "+1": null, "0": 1, "-1": 0}, "capture_of_a_carrier": {"charge_before": -1, "captures": "hole", "zero_phonon_line_eV": 5.08, "relaxation_energy_eV": null, "mean_phonon_energy_meV": null, "huang_rhys_factor": null, "classical_barrier_to_nonradiative_capture_eV": null, "emission_peak_if_radiative_eV": null, "emission_width_at_300_K_eV": null}}, "structure": {"cell": {"a": 5.589, "b": 5.602, "c": 7.98, "beta": 105.91}, "sites": [["Zr", "4e", 0.2117, 0.1666, 0.1698], ["F", "4e", 0.0053, 0.0399, 0.7086], ["F", "4e", 0.1414, 0.6578, 0.5213], ["F", "4e", 0.3131, 0.2405, 0.4522], ["F", "4e", 0.4827, 0.0423, 0.7348]], "relaxed_in": "r²SCAN", "starting_structure": "a measured one from the Crystallography Open Database"}, "ground_state": {"method": "r²SCAN", "program": "our DFT code", "energy_above_hull_meV_per_atom": 0, "magnetic_order": "none"}, "notes_on_the_results": {"notes": ["Charges from +3 to −1 were calculated, in a supercell of 80 atoms whose images lie 10.1 Å apart. There, at one mean-value k-point, away from Γ, VASP relaxed 18 defect structures with PBEsol, and then, with r²SCAN, the best at each charge that the defect held. A relaxation stops, often at its first step in the second functional, once it is predicted to gain under 4 meV more in the first or 8 meV in the second, and that gain is counted. One that runs out of steps may have up to 50 meV left. The size correction (after Kumagai and Oba) uses a static permittivity of 8.7 to 12.4 by axis. Of three sites it is on the one that is lowest at a charge of −1, by 0.35 and 0.41 eV in PBEsol. Its other charges were started only there, and on another site its levels may differ. Of the four sites that F has, only three were calculated.", "Aligned by the mean electrostatic potential, HSE06's valence-band top lies 1.06 eV below r²SCAN's, and its conduction-band bottom 0.49 eV above r²SCAN's, whose gap is 6.29 eV with the supercell's settings. Unless it is said below, a deep level stays put while those edges move, so its depth changes by that edge's shift.", "The formation energies and levels are from single points in our DFT code with r²SCAN, at the same k-point, on the structures that VASP relaxed: the perfect cell's and the defect's at charges of +3, +2, +1, 0 and −1. The elements' energies are our DFT code's too, as the chemical potentials are. The structures, the spins, the orbitals that decide which states count and the relaxation that follows a capture are VASP's. So are r²SCAN's own gap and band edges above, and the energy by which the perfect crystal traps a carrier, which therefore compares only roughly with the energies here.", "At a charge of −1, it has 2 Zr at 2.41 to 2.43 Å and 7 F at 2.66 to 2.92 Å, where F had 2 Zr at 2.14 Å and 6 F at 2.33 to 2.83 Å (of which 1 F is now 3.01 Å away), and lies 0.5 Å off the site. At a charge of 0, with one unpaired electron and 80% of the atoms' spin on one S, it has 2 Zr at 2.55 Å and 11 F at 2.64 to 3.03 Å, where F had 2 Zr at 2.14 Å and 8 F at 2.33 to 2.83 Å, and lies 0.5 Å off the site. At a charge of +1, it has 3 F at 1.75 to 2.72 Å, where F had 2 Zr at 2.14 Å and 4 F at 2.33 to 2.59 Å (of which 2 Zr are now 2.61 to 2.64 Å away and 2 F are now 2.77 to 2.89 Å away), and lies 0.6 Å off the site, and one F atom has moved 0.8 Å towards the defect's site. At a charge of +2, with one unpaired electron and 70% of the atoms' spin on one S, it has 2 F at 1.73 to 2.68 Å, where F had 2 Zr at 2.14 Å and 4 F at 2.33 to 2.59 Å (of which 2 Zr are now 3.13 to 3.34 Å away and 3 F are now 2.67 to 3.92 Å away), and lies 1.7 Å off the site. At a charge of +3, it has 3 F at 1.72 to 2.08 Å, where F had 2 Zr at 2.14 Å and 4 F at 2.33 to 2.59 Å (of which 2 Zr are now 3.40 Å away and 4 F are now 2.68 to 4.36 Å away), and lies 1.9 Å off the site, and 3 F atoms have moved 0.8 to 0.9 Å off their sites.", "At a charge of −1 the defect can capture a hole from the valence-band top, which frees 5.08 eV. The energy that the atoms then give to phonons is too sensitive to the small forces that were left on the initial structure, so it isn't given, and nor is what follows from it. Any error in HSE06's gap passes into these energies. The hole is taken from its band's edge, though by this method it first traps itself in this crystal, by 2.01 eV, which would lower the zero-phonon line by as much.", "F₂ is taken as no richer than at 1000 K and 1 bar, and all else is at 0 K. With the Fermi level near enough to the valence-band top, or less than 0.16 eV below the conduction-band bottom, its energy is below zero, so it would form until it had pushed the Fermi level back.", "The size correction reaches 2.0 eV, so the energy at a charge of +3 is less sure. The charge +2 is stable by only 0.03 eV, which is within this method's error, so it may not be stable at all. No charge more positive than +3 was calculated, though it may reach one, so a level may be missing, and the formation energy too high. Only the nearest neighbours are listed, so longer bonds may be left out. HSE06 often makes so wide a gap too narrow, by a few tenths of an eV or, in the widest, by over 2 eV, so levels may lie further from one edge or both than is given, and one just inside the true gap may be missed. The edges' error also passes into the formation energies of charged states, and of those with a shallow or localised carrier.", "With two or more holes, this defect may have a lower structure than the search found, since the atoms around it can then bond or move in more ways than were tried. So the values that this is likeliest to change aren't given, and the others are for the structures that were found."]}, "run_times": {"this_property": ["Our DFT code, r²SCAN single point, 7 runs: from 8 s (20 atoms, 40 k-points) to 93 s (80 atoms, 1 k-point, spin-polarised) on 4 vCPUs, summing to 6.5 min.", "Our DFT code, HSE06 single point with band energies (20 atoms, 24 k-points, bands at 4 k-points): 82 s on 16 vCPUs (AMD EPYC).", "Our DFT code, r²SCAN single point with band energies (20 atoms, 90 k-points, bands at 4 k-points): 16 s on 4 vCPUs (AMD EPYC).", "Our DFT code, r²SCAN DFPT Γ-point phonons, permittivity and Born charges with their ground state (20 atoms, 40 k-points, further k-points of its own for the field's response): 41 s on 16 vCPUs (AMD EPYC).", "pydefect, finite-size charge corrections, 20 runs: 2 to 3 s each on 4 vCPUs (AMD EPYC), summing to 48 s.", "Its runs, timed or not, include those on the perfect crystal, and any on an element, but not those behind its hull of competing phases."]}}